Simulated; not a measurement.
{"formula": "Mn2Si", "space_group": "P6_3/mmc", "property": "magnetic ground state among collinear orders", "method": {"name": "r²SCAN", "program": "dft", "known_error": "On metals of V to Ni other than oxides and halides in our tests, it told rightly whether a magnet has a net moment or is an antiferromagnet in 82 of 96, made strong magnets' net moments 14% too large on average, and gave moments to 13 of 22 that have no magnetic order. Its competing phases and elements may have used any of our builds. Put on one zero, their energies agreed within 0.13 meV per atom in nine of ten, but about one magnetic run in fifty ended in another state."}, "notes": ["The moments are spins alone, and a site's is that within a sphere whose radius is about 0.4 of its atom's shortest bond.", "A label such as Mn1 counts that element's sites, in the structure's order.", "The polarisation is averaged over about 0.1 eV.", "Moments that are too large can reverse the polarisation's sign, as they do in iron.", "In our tests r²SCAN made most magnetic metals' net moments too large, a few by over half. A weak moment can be several times too large, and even a large one may not be real.", "r²SCAN's large moments on Mn made several metals' volumes over 5% too large in our tests."], "caution": "Some of these results are doubtful; see the notes after them.", "values": {"magnetic_order": "ferromagnetic", "kind_of_order_is_decided_in_this_method": true, "net_moment_μB_per_formula_unit": 6.04, "magnetisation_T": 1.86, "site_moments_μB": {"Mn1": 3.23, "Mn2": 2.81, "Si": -0.13}, "spin_polarisation_at_fermi_level_percent": 34, "list_of_orders": [{"order": "parallel spins", "energy_meV_per_magnetic_atom": 0}, {"order": "spins opposed in none of the Mn1–Mn1 pairs at 2.57 Å, 1/3 of the Mn1–Mn2 pairs at 2.71 Å and 1/3 of the Mn2–Mn2 pairs at 3.51 Å", "energy_meV_per_magnetic_atom": 44}, {"order": "spins opposed in all of the Mn1–Mn1 pairs at 2.57 Å, half of the Mn1–Mn2 pairs at 2.71 Å and none of the Mn2–Mn2 pairs at 3.51 Å", "energy_meV_per_magnetic_atom": 70}]}, "structure": {"cell": {"a": 4.122, "c": 5.15}, "sites": [["Mn", "2a", 0, 0, 0], ["Mn", "2c", "1/3", "2/3", 0.25], ["Si", "2d", "1/3", "2/3", 0.75]], "relaxed_in": "r²SCAN", "starting_structure": "a calculated one from the Alexandria database"}, "ground_state": {"method": "r²SCAN", "program": "dft", "energy_above_hull_meV_per_atom": 90}, "notes_on_the_results": {"notes": ["By their coarse meshes of k-points, the list's energies can be several meV off.", "Another structure of this formula, one built by analogy with a form of Ni₂Si, in space group Pnma, lies 12 meV per atom below the crystal.", "This is the lowest state found from ten collinear starts. The list's distances and energies, per Mn, are from rougher runs with fewer k-points, on the structure relaxed from parallel spins. With the two compared states relaxed and with the full k-points, the best other state of short period (spins opposed in all of the Mn1–Mn1 pairs at 2.57 Å, half of Mn1–Mn2 at 2.71 Å and none of Mn2–Mn2 at 3.51 Å) lies 36 meV per Mn higher. An order that turns over less often, as with two layers up and two down, or unevenly, as with one spin in four, lies closer to parallel spins, at +33 meV per Mn with the full k-points, but isn't counted as the best other state. The list leaves out further states, from +87 up.", "The best other state has relaxed into a structure that differs from the ground state's by a strain of up to 1.9% and shifts of up to 0.20 Å. A start with parallel spins that is relaxed from there reaches no clearly lower form."]}}